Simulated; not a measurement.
{"formula": "Ba3Sr3Ca", "space_group": "C2/m", "property": "relaxed structure and formation energy", "method": {"name": "r²SCAN", "program": "dft", "known_error": "On alloys and other crystals with few anions or none in our tests, it missed measured formation enthalpies by 0.05 eV per atom and volumes by 1.5% on average. Its competing phases and elements may have used any of our builds. Put on one zero, their energies agreed within 0.13 meV per atom in nine of ten, but about one magnetic run in fifty ended in another state."}, "notes": ["A learned potential took the relaxation's first steps, and DFT finished it. No distortion of lower symmetry was looked for, except any that an order of spins or orbitals brings, so the crystal may be unstable against one.", "The hull is built from a list of measured and predicted phases of these elements, in the same method. Most of those were relaxed by a learned potential and then loosely by DFT, which in a few left the potential's cell as it was.", "The states at the Fermi level are averaged over about 0.1 eV.", "A label such as Ba1 counts that element's sites, in the structure's order.", "The formation energy is relative to bcc Ba, fcc Sr (ferromagnetic in r²SCAN, unlike the real metal; the moments lower that metal by about 8 meV per Sr atom) and fcc Ca."], "caution": "Some of these results are doubtful; see the notes after them.", "structure": {"cell": {"a": 10.471, "b": 12.347, "c": 13.338, "beta": 91.55}, "sites": [["Ba", "4i", 0.1625, 0, 0.4188], ["Ba", "8j", 0.1928, 0.1827, 0.7542], ["Sr", "4g", 0, 0.3238, 0], ["Sr", "4h", 0, 0.3229, 0.5], ["Sr", "4i", 0.1643, 0, 0.0812], ["Ca", "4i", 0.4776, 0, 0.2527]], "relaxed_in": "r²SCAN", "before_relaxation": {"source": "a calculated one from the Alexandria database", "space_group": "C2/m", "cell": {"a": 10.34, "b": 12.001, "c": 13.29, "beta": 90.51}, "sites": [["Ba", "4i", 0.1591, 0, 0.4089], ["Ba", "8j", 0.1959, 0.1853, 0.7522], ["Sr", "4g", 0, 0.3185, 0], ["Sr", "4h", 0, 0.3216, 0.5], ["Sr", "4i", 0.1664, 0, 0.0793], ["Ca", "4i", 0.4829, 0, 0.2483]]}}, "values": {"formation_energy_eV_per_atom": 0.041, "energy_above_hull_meV_per_atom": 77, "cohesive_energy_eV_per_atom": 1.9, "band_gap_eV": 0.0, "states_at_fermi_level_per_eV_per_atom": 1.1, "unenhanced_sommerfeld_coefficient_mJ_per_K2_per_mol_of_atoms": 2.6, "density_g_per_cm3": 2.75, "volume_Å3_per_atom": 61.56, "magnetic_order": "antiferromagnetic", "kind_of_order_is_decided_in_this_method": true, "net_moment_μB_per_formula_unit": 0.0, "dimensions_of_bonding": 3, "is_polar": false, "nearest_neighbours_Å": {"Sr–Ca": 3.95, "Ba–Ca": 4.02}, "neighbours": {"Ba1": "1 Ca at 4.02 Å, 7 Ba (1 at 4.08 and 6 at 4.81 to 5.01 Å) and 5 Sr (2 at 4.27, 2 at 4.48 and 1 at 4.50 Å)", "Ba2": "2 Ca at 4.13 and 4.30 Å, 7 Sr at 4.27 to 4.93 Å and 4 Ba at 4.51 to 5.01 Å", "Sr1": "2 Ca at 4.02 Å, 4 Ba (2 at 4.27 and 2 at 4.53 Å) and 5 Sr (2 at 4.30, 1 at 4.35 and 2 at 4.47 Å)", "Sr2": "2 Ca at 3.96 Å, 8 Ba (4 at 4.27, 2 at 4.48 and 2 at 4.74 Å) and 1 Sr at 4.37 Å", "Sr3": "1 Ca at 3.95 Å, 5 Sr (1 at 4.02, 2 at 4.30 and 2 at 4.47 Å) and 7 Ba (1 at 4.50, 2 at 4.71 and 4 at 4.93 Å)", "Ca": "5 Sr (1 at 3.95, 2 at 3.96 and 2 at 4.02 Å) and 5 Ba (1 at 4.02, 2 at 4.13 and 2 at 4.30 Å)"}, "lowest_mixture_of_other_formulas": [{"formula": "Sr2Ca", "space_group": "P-3m1", "share_of_atoms": 0.429, "formation_energy_eV_per_atom": -0.01, "structure_is_from": "our own calculations"}, {"formula": "Ba13Sr2", "space_group": "P-1", "share_of_atoms": 0.39, "formation_energy_eV_per_atom": -0.022, "structure_is_from": "Alexandria"}, {"formula": "BaSr", "space_group": "C2/m", "share_of_atoms": 0.182, "formation_energy_eV_per_atom": -0.016, "structure_is_by_analogy": true}], "energy_above_that_mixture_meV_per_atom": 57}, "notes_on_the_results": {"notes": ["The crystal lies 77 meV per atom above another structure of this formula, one from Alexandria in space group P6_3/m. That structure has a formation energy of −0.036 eV per atom and 58.1 Å³ per atom, and is listed with 14 atoms in its primitive cell. On its own mesh of k-points, that structure's gap is zero in r²SCAN.", "DFT often gives a metal weak moments that the real one lacks, so this one's may not be real.", "Against the structure on which the magnetic orders were first compared, the lowest one's relaxation strains the crystal by up to 2.2% and shifts atoms by up to 0.07 Å."]}, "run_times": {"relaxation_and_ground_state": ["The learned potential PET-MAD, first guess at the structure, which DFT may not use (14 atoms): 14 s on 4 vCPUs (AMD EPYC).", "r²SCAN single point (14 atoms, 16 k-points, spin-polarised): 2.2 min on 4 vCPUs (Intel Xeon).", "r²SCAN single point, 18 runs (light settings): from 17 s (14 atoms, 45 k-points) to 5.1 min (28 atoms, 24 k-points, spin-polarised) on 16 vCPUs, summing to 33 min.", "r²SCAN relaxation, 4 runs (spin-polarised): from 1.9 min (14 atoms, 48 k-points, 6 steps) to 5.5 min (28 atoms, 32 k-points, 7 steps) on 16 vCPUs, summing to 13 min.", "r²SCAN single point with band energies (28 atoms, 50 k-points, bands at 47 k-points, spin-polarised): 6.0 min on 16 vCPUs (Intel Xeon).", "Together these used 14 vCPU-hours."]}}